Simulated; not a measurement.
{"formula": "Sc2Al", "space_group": "P6_3/mmc", "property": "optical response and colour of a metal", "method": {"name": "r²SCAN", "program": "dft", "known_error": "In our tests on 21 metals, its reflectance near 633 nm missed the measured one by 4 percentage points in the median, but by 19 to 28 in copper, TiN and AuAl₂, and in an earlier test by 38 in VN."}, "notes": ["The spectrum is that of independent particles, without local fields or spin–orbit coupling. The free electrons' damping isn't calculated, but taken as 0.1 eV. The transitions between bands are smeared by 0.1 eV, and their lifetimes, which would smooth peaks and dips, are left out.", "A reflectance is a flat surface's at normal incidence, and the colour is that of its mirror reflection in daylight. They and ε are means over polarisations. The film is free-standing and has that mean ε, and the sunlight is AM1.5G. The sphere is far smaller than the wavelength, and a value for a range is a mean over photon energy. The dip is the lowest clear local minimum from 390 to 750 nm, and its place is only rough.", "These are the figures of the magnetic order that is given, and can change much with that order. The plasma energy and colour can be far off if the moments are false.", "The lowest plasmon is taken as the first energy at which ε₁ rises through zero with an ε₂ under 2, or under 5 if that zero is sharp. The strongest peak of energy loss can lie far higher. Over 8 eV ε₁ often grazes zero, so the plasmon can be many eV wide, and another zero could have counted. Its energy hasn't been tested against measurement."], "caution": "The crystal's structure or ground state is in some doubt; see the notes after the results.", "values": {"unscreened_plasma_energy_of_free_electrons_eV": 2.96, "least_unscreened_plasma_energy_over_polarisations_eV": 2.67, "polarisation_of_plasmon_and_onset": "along c", "lowest_plasmon_eV": 13.79, "interband_onset_eV": null, "reflectance_percent": {"450 nm": 42, "550 nm": 45, "633 nm": 50, "650 nm": 51}, "permittivity_at_633_nm": {"ε1": -2.0, "ε2": 14}, "dip_in_reflectance": {"wavelength_nm": 460, "reflectance_percent": 41}, "interband_ε2": {"0.5 eV": 24, "0.75 eV": 24, "1 eV": 34, "1.25 eV": 34, "1.5 eV": 23, "2 eV": 13, "3 eV": 14, "5 eV": 5.3}, "plasmonic_quality_−ε1/ε2_at_633_nm": 0.14, "colour_CIELAB": {"L*": 73, "a*": 3, "b*": 3, "C*": 4}, "sunlight_absorbed_by_an_opaque_piece_percent": 47, "daylight_through_a_10_nm_film_percent": 34, "width_of_hyperbolic_range_eV": 0.0, "absorption_of_a_small_sphere_in_water_um2_per_um3": {"400 to 700 nm": 18, "700 to 1350 nm": 5.7}, "mean_interband_ε2_from_800_to_2500_nm": 28}, "structure": {"cell": {"a": 4.891, "c": 6.163}, "sites": [["Sc", "2a", 0, 0, 0], ["Sc", "2c", "1/3", "2/3", 0.25], ["Al", "2d", "1/3", "2/3", 0.75]], "relaxed_in": "r²SCAN", "starting_structure": "a calculated one from the Open Quantum Materials Database"}, "ground_state": {"method": "r²SCAN", "program": "dft", "energy_above_hull_meV_per_atom": 0, "magnetic_order": "ferromagnetic", "kind_of_order_is_decided_in_this_method": false}, "notes_on_the_results": {"notes": ["The free electrons' plasma energy is 2.96 eV (2.7 across c and 3.5 along c). The plasmon is given for light polarised along c, where the crystal conducts best. That polarisation's ε₁ first rises through zero at 1.90 eV, but with an ε₂ of 10 that is too damped to count as a plasmon. The lowest zero that is sharp, or has little loss, is the plasmon at 13.79 eV. By axis, the lowest plasmons are: 4.87 eV (a zero at 0.49 eV is too damped) across c and none under 8 eV (a zero at 1.90 eV is too damped) along c.", "Up to 8 eV, the mean ε₂ of the transitions between bands has local peaks of 36 at 1.1 eV, 15 at 2.9 eV and 9.7 at 6.2 eV. For light polarised along c, the ε₂ of the transitions between bands is already over 1 at 0.3 eV, the lowest energy that is looked at, so no onset is given. A clear window, in which it stays under 1 just above the plasmon, is looked for only where the plasmon lies under 5 eV.", "At 633 nm, by axis, ε is −3.4 + 17i across c and 0.83 + 9.7i along c. Depending on the polarisation, it reflects 55% across c and 40% along c, a contrast of 15 points.", "Between 0.5 and 5 eV, a small sphere of it in water absorbs with its most prominent peak at 4.71 eV, where its cross-section for each volume is 91 μm² per μm³ and ε is −1.8 + 4.6i for the polarisation that absorbs most. The sphere's plasmon needs ε₁ near −3.5 and a small ε₂.", "From 0.50 eV to 1.26 eV, ε₁ is negative for one polarisation and positive for another, and that is the widest of several such stretches. But to count as hyperbolic it has to be larger in size than ε₂ in both, and no such range is 0.05 eV wide. Within that stretch it comes nearest at 0.56 eV, where ε is 7.1 + 24i across c and −11 + 34i along c.", "The remaining notes are on the crystal's structure and ground state.", "The crystal's relaxation began in space group Pnma with 12 atoms in the primitive cell, and ended within 0.03 Å of the higher symmetry of space group P6_3/mmc.", "The magnetic order is undecided, since the lowest states are too close to rank with confidence. DFT often gives a metal weak moments that the real one lacks, so this one's may not be real."]}, "run_times": {"this_property": ["r²SCAN single point with independent-particle optics (6 atoms, 700 k-points, 175-point k-mesh for the optics, 85 bands, k·p interpolation between the k-points, spin-polarised): 96 s on 4 vCPUs (AMD EPYC)."]}}